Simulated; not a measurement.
{"formula": "ZnInGaO4", "crystal": "ordered InGaZnO4", "space_group": "R3m", "property": "how much a point defect lowers the lattice thermal conductivity", "of": {"defect": "As on In's site", "site": "3a (0, 0, 0.2153)", "charge": 2, "unpaired_electrons": 0, "guest's_distance_from_that_site_in_r²SCAN_Å": 0.02, "masses_amu": {"As": 74.9, "In": 114.8}, "1e20_per_cm3_as_percent_of_the_atoms": 0.12}, "series": ["Defects on In's site in ordered InGaZnO4, at a charge of +2, as scatterers of heat", "As on In's site in ordered InGaZnO4, at each charge, as a scatterer of heat", "As on In's site in different crystals, at a charge of +2, as a scatterer of heat"], "method": {"programs": "VASP 6.6.1 for the forces, phono3py 4.13 for three-phonon scattering and the Boltzmann equation, FourPhonon 1.3 for four-phonon scattering, and our own scripts for the sum over the three lowest branches, isotope scattering (by Tamura's formula), relaxations, force constants and T-matrix", "steps": ["The defect's spin and starting structure were taken from a separate search of ours in VASP, among several structures.", "It was relaxed in r²SCAN in supercells of 63 and 175 sites, and from r²SCAN's structure in HSE06 and in PBEsol in 63, each at that method's own lattice constants, in a uniform background charge. Its distances and stretching constants are given for the large supercell in r²SCAN, and for the small one in the other two.", "In each of those, force constants were calculated for the guest and its first neighbours, and for any far-moved or spin-bearing atoms and their neighbours, by moves of ±0.02 Å, with symmetry used for equivalent atoms. In r²SCAN's small supercell that was done for the nearest 14 atoms, out to about the second neighbours, and every method takes the outer ones' part from there. HSE06 and PBEsol take the change from the small supercell to the large one from r²SCAN. Further out, to about 9 Å, the change in the force constants comes from the defect's strain and the pure crystal's third-order constants.", "Each phonon's rate of scattering is the T-matrix's, which holds to all orders for one defect in an endless crystal (after Mingo and others, 2010). It's averaged over the defect's orientations, multiplied by the concentration, and added to the phonon's other rates. A rate that is given for a frequency is a weighted mean over the phonons within about 12% of it, each scaled to it as the fourth power (or within about 20% and as the square, for the pure crystal's). So near a sharp resonance it can be far from the rate at that very frequency. Mass and bonds interfere, so their separate parts don't add up to the whole. A resonance here is a frequency at which one scattering channel's phase shift rises through an odd multiple of π/2, where that channel scatters as strongly as it can. It may be sharp or very broad, and is counted only if the shift goes on by at least 0.1π before it falls back. The shifts are found with the crystal's spectrum smoothed over about 0.2% of its highest frequency, so a resonance that needs a sharper feature of that spectrum, such as a flat band's edge, isn't counted. In 200 tests on coarser grids of frequencies and wavevectors, 96% gave the same result within 3%. In the others the lowest resonance moved by up to 60%, or was found on only one grid.", "The pure crystal was relaxed in each method, at 0 K and with no thermal expansion. HSE06's was relaxed in r²SCAN with the hybrid's change in the forces and stress added, as found in a supercell of 63 atoms.", "Its harmonic force constants come from moving each atom by ±0.02 Å, in r²SCAN in a supercell of 224 atoms. HSE06's and PBEsol's are those, plus the method's own difference from r²SCAN in 63 atoms. Each supercell has one k-point, away from Γ, and a cutoff of 420 eV. The dipoles' long-range part has VASP's Born charges in PBEsol, and the electronic permittivity in r²SCAN from our DFT code. It's multiplied by 1.07 in HSE06 and 0.89 in PBEsol, as fitted to their distant force constants.", "Its third- and fourth-order constants were fitted to the forces in small, randomly shaken supercells, in r²SCAN and in PBEsol. HSE06 has no fit of its own. It takes r²SCAN's, with the third order multiplied by 0.97, the ratio of the two methods' cubic forces in one shaken supercell.", "The conductivity is the lattice's alone, with three-phonon, four-phonon and natural isotope scattering, and is a mean over directions unless one is named. Relaxation times were summed over a mesh of 4,761 wavevectors, except in the three lowest branches, which our own script summed over 6,000 distinct ones that crowd towards Γ. There the three- and four-phonon rates are interpolated, with the three-phonon ones near Γ calculated on meshes two and four times as fine. For longer waves than were calculated, both are taken to fall as the square of the frequency. What the full solution of the Boltzmann equation adds to the relaxation times' result was taken from a mesh of 729 wavevectors, and the tunnelling between branches was added."], "known_error": "This method missed our pass mark against measurements at 300 K. For 11 impurities that give few free carriers, r²SCAN's added thermal resistivity is typically off by a factor of 1.6, either way, where the mark was 1.5. The worst three are off by 2.5 to 3, and the conductivity itself typically by 22%. Of 21 pairs of their samples that differ clearly, 15 are in the right order. A twelfth impurity gave no result. No oxide is in that check. It's much worse for dopants that give free carriers. For five in Si, 3C-SiC and GaN, the measured added resistivity is typically four times r²SCAN's, and can be far more, probably because the carriers' own scattering is left out. So these values aren't those of a crystal with that many free carriers. The change in the force constants is cut off beyond the nearest atoms, in every method alike. Against r²SCAN's own forces for a frozen sound wave, on ten dopants, that put the bonds' part of the scattering off by about 10% in the middle of the acoustic band, and by a typical factor of 1.5 (2.7 at worst) at the lowest frequencies tested, either way. Against published calculations of 12 defects, r²SCAN's added resistivity is within 40% for nine. For three shallow dopants it's about two to four times smaller than theirs, which we haven't explained."}, "results": {"r²SCAN": {"mean_conductivity_at_300_K_without_free_carriers_W_per_m_K": {"pure": 24.6, "1e17 per cm³": 24.6, "1e18 per cm³": 24.6, "1e19 per cm³": 24.1, "1e20 per cm³": 21.2, "1e21 per cm³": 13.2}, "defects_per_cm3_that_lower_it_by": {"a tenth": 6.3e+19, "half": "over 1e21"}, "with_1e20_defects_per_cm3": {"fall_at_300_K_percent": 14, "added_thermal_resistivity_at_300_K_m_K_per_kW": 6.6, "conductivity_at_300_K_with_part_of_the_scattering_W_per_m_K": {"the change of mass alone": 24.1, "the change of the bonds alone": 21.5}, "other_conductivities_W_per_m_K": {"across c, at 300 K": {"pure": 27.8, "with_defects": 23.7}, "along c, at 300 K": {"pure": 18.2, "with_defects": 16.1}, "at 200 K": {"pure": 43.5, "with_defects": 34.6}, "at 400 K": {"pure": 17.2, "with_defects": 15.4}, "at 600 K": {"pure": 10.6, "with_defects": 9.88}, "with boundaries that limit free paths to 20 nm, at 300 K": {"pure": 5.76, "with_defects": 5.05}, "with boundaries that limit free paths to 100 nm, at 300 K": {"pure": 10.4, "with_defects": 8.65}, "with boundaries that limit free paths to 1000 nm, at 300 K": {"pure": 17.0, "with_defects": 14.0}}, "below_which_half_of_the_heat_is_carried_by_relaxation_times_at_300_K": {"frequency_THz": {"pure": 1.7}, "free_path_nm": {"pure": 180}}, "mean_scattering_rates_of_phonons_at_300_K_per_ns": {"0.5 THz": {"by_the_defects": 0.024, "by_their_mass_alone": 0.0019, "by_their_bonds_alone": 0.022, "in_the_pure_crystal": 1.8}, "1 THz": {"by_the_defects": 0.35, "by_their_mass_alone": 0.03, "by_their_bonds_alone": 0.32, "in_the_pure_crystal": 8.0}, "1.5 THz": {"by_the_defects": 1.7, "by_their_mass_alone": 0.16, "by_their_bonds_alone": 1.6, "in_the_pure_crystal": 21}, "2 THz": {"by_the_defects": 5.0, "by_their_mass_alone": 0.39, "by_their_bonds_alone": 4.9, "in_the_pure_crystal": 37}, "3 THz": {"by_the_defects": 56, "by_their_mass_alone": 12, "by_their_bonds_alone": 57, "in_the_pure_crystal": 130}, "4 THz": {"by_the_defects": 84, "by_their_mass_alone": 8.9, "by_their_bonds_alone": 78, "in_the_pure_crystal": 170}}}, "lowest_resonance": {"frequency_THz": 2.5}, "the_guest's_neighbours": [{"to": "3 O", "distance_Å": 1.89, "stretching_constant_eV_per_Å2": 4.3}, {"to": "3 O", "stretching_constant_eV_per_Å2": 3.5}], "In's_neighbours_in_the_pure_crystal": [{"to": "6 O", "distance_Å": 2.19, "stretching_constant_eV_per_Å2": 4.3}], "principal_stiffnesses_against_moving_that_atom_alone_eV_per_Å2": {"As": [22.9, 28.5, 28.5], "In in the pure crystal": [10.3, 19.5, 19.5]}}, "HSE06": {"mean_conductivity_at_300_K_without_free_carriers_W_per_m_K": {"pure": 25.5, "1e17 per cm³": 25.5, "1e18 per cm³": 25.4, "1e19 per cm³": 24.9, "1e20 per cm³": 21.7, "1e21 per cm³": 13.2}, "defects_per_cm3_that_lower_it_by": {"a tenth": 5.8e+19, "half": "over 1e21"}, "with_1e20_defects_per_cm3": {"fall_at_300_K_percent": 15, "added_thermal_resistivity_at_300_K_m_K_per_kW": 6.9, "conductivity_at_300_K_with_part_of_the_scattering_W_per_m_K": {"the change of mass alone": 25.0, "the change of the bonds alone": 21.9}, "other_conductivities_W_per_m_K": {"across c, at 300 K": {"pure": 28.7, "with_defects": 24.2}, "along c, at 300 K": {"pure": 19.1, "with_defects": 16.6}, "at 200 K": {"pure": 44.8, "with_defects": 34.9}, "at 400 K": {"pure": 17.8, "with_defects": 15.7}, "at 600 K": {"pure": 11.0, "with_defects": 10.2}, "with boundaries that limit free paths to 20 nm, at 300 K": {"pure": 5.88, "with_defects": 5.12}, "with boundaries that limit free paths to 100 nm, at 300 K": {"pure": 10.7, "with_defects": 8.78}, "with boundaries that limit free paths to 1000 nm, at 300 K": {"pure": 17.4, "with_defects": 14.2}}, "below_which_half_of_the_heat_is_carried_by_relaxation_times_at_300_K": {"frequency_THz": {"pure": 1.7}, "free_path_nm": {"pure": 180}}, "mean_scattering_rates_of_phonons_at_300_K_per_ns": {"0.5 THz": {"by_the_defects": 0.028, "by_their_mass_alone": 0.0018, "by_their_bonds_alone": 0.026, "in_the_pure_crystal": 1.7}, "1 THz": {"by_the_defects": 0.43, "by_their_mass_alone": 0.028, "by_their_bonds_alone": 0.4, "in_the_pure_crystal": 8.2}, "1.5 THz": {"by_the_defects": 2.1, "by_their_mass_alone": 0.15, "by_their_bonds_alone": 2.0, "in_the_pure_crystal": 20}, "2 THz": {"by_the_defects": 6.5, "by_their_mass_alone": 0.39, "by_their_bonds_alone": 6.4, "in_the_pure_crystal": 35}, "3 THz": {"by_the_defects": 67, "by_their_mass_alone": 10, "by_their_bonds_alone": 67, "in_the_pure_crystal": 120}, "4 THz": {"by_the_defects": 83, "by_their_mass_alone": 8.0, "by_their_bonds_alone": 78, "in_the_pure_crystal": 170}}}, "lowest_resonance": {"frequency_THz": 2.6}, "the_guest's_neighbours": [{"to": "4 O", "distance_Å": 1.89, "stretching_constant_eV_per_Å2": 4.6}, {"to": "1 O", "distance_Å": 1.89, "stretching_constant_eV_per_Å2": 4.2}, {"to": "1 O"}], "In's_neighbours_in_the_pure_crystal": [{"to": "6 O", "distance_Å": 2.19, "stretching_constant_eV_per_Å2": 4.1}], "principal_stiffnesses_against_moving_that_atom_alone_eV_per_Å2": {"As": [24.8, 30.8, 30.9], "In in the pure crystal": [10.3, 19.5, 19.5]}}, "PBEsol": {"mean_conductivity_at_300_K_without_free_carriers_W_per_m_K": {"pure": 23.3, "1e17 per cm³": 23.3, "1e18 per cm³": 23.3, "1e19 per cm³": 22.8, "1e20 per cm³": 20.1, "1e21 per cm³": 12.6}, "defects_per_cm3_that_lower_it_by": {"a tenth": 6.4e+19, "half": "over 1e21"}, "with_1e20_defects_per_cm3": {"fall_at_300_K_percent": 14, "added_thermal_resistivity_at_300_K_m_K_per_kW": 6.9, "conductivity_at_300_K_with_part_of_the_scattering_W_per_m_K": {"the change of mass alone": 22.8, "the change of the bonds alone": 20.4}, "other_conductivities_W_per_m_K": {"across c, at 300 K": {"pure": 26.2, "with_defects": 22.4}, "along c, at 300 K": {"pure": 17.5, "with_defects": 15.5}, "at 200 K": {"pure": 41.0, "with_defects": 32.7}, "at 400 K": {"pure": 16.3, "with_defects": 14.6}, "at 600 K": {"pure": 10.2, "with_defects": 9.48}, "with boundaries that limit free paths to 20 nm, at 300 K": {"pure": 5.48, "with_defects": 4.81}, "with boundaries that limit free paths to 100 nm, at 300 K": {"pure": 9.81, "with_defects": 8.19}, "with boundaries that limit free paths to 1000 nm, at 300 K": {"pure": 16.0, "with_defects": 13.3}}, "below_which_half_of_the_heat_is_carried_by_relaxation_times_at_300_K": {"frequency_THz": {"pure": 1.6}, "free_path_nm": {"pure": 190}}, "mean_scattering_rates_of_phonons_at_300_K_per_ns": {"0.5 THz": {"by_the_defects": 0.026, "by_their_mass_alone": 0.0021, "by_their_bonds_alone": 0.023}, "1 THz": {"by_the_defects": 0.37, "by_their_mass_alone": 0.033, "by_their_bonds_alone": 0.34, "in_the_pure_crystal": 8.4}, "1.5 THz": {"by_the_defects": 1.8, "by_their_mass_alone": 0.17, "by_their_bonds_alone": 1.7, "in_the_pure_crystal": 22}, "2 THz": {"by_the_defects": 6.7, "by_their_mass_alone": 0.44, "by_their_bonds_alone": 6.6, "in_the_pure_crystal": 40}, "3 THz": {"by_the_defects": 46, "by_their_mass_alone": 10, "by_their_bonds_alone": 47, "in_the_pure_crystal": 120}, "4 THz": {"by_the_defects": 78, "by_their_mass_alone": 11, "by_their_bonds_alone": 73, "in_the_pure_crystal": 190}}}, "lowest_resonance": {"frequency_THz": 2.4}, "the_guest's_neighbours": [{"to": "4 O", "distance_Å": 1.91, "stretching_constant_eV_per_Å2": 4.1}, {"to": "1 O", "distance_Å": 1.91, "stretching_constant_eV_per_Å2": 3.8}, {"to": "1 O"}], "In's_neighbours_in_the_pure_crystal": [{"to": "6 O", "distance_Å": 2.19, "stretching_constant_eV_per_Å2": 4.1}], "principal_stiffnesses_against_moving_that_atom_alone_eV_per_Å2": {"As": [21.6, 27.1, 27.2], "In in the pure crystal": [9.7, 18.4, 18.4]}}}, "structure": {"host": {"cell_in_Å": {"r²SCAN": {"a": 3.317, "c": 25.809}, "HSE06": {"a": 3.313, "c": 25.837}, "PBEsol": {"a": 3.317, "c": 25.791}}, "sites_in_r²SCAN": [["Zn", "3a", 0.0, 0.0, -0.0004], ["In", "3a", 0.0, 0.0, 0.2153], ["Ga", "3a", 0.0, 0.0, 0.4313], ["O", "3a", 0.0, 0.0, 0.0973], ["O", "3a", 0.0, 0.0, 0.3548], ["O", "3a", 0.0, 0.0, 0.507], ["O", "3a", 0.0, 0.0, 0.9232]], "starting_structure": "a calculated one from the Materials Project"}, "the_guest's_place_in_r²SCAN_as_fractions_of_the_cell": [0.0, 0.0, 0.216], "nearby_atoms_in_r²SCAN_in_Å_from_the_guest_with_x_along_a_and_y_in_the_plane_of_a_and_b": [["As", 0.0, 0.0, 0.0], ["O", -1.39, 0.8, 1.0], ["O", 0.0, -1.61, 1.0], ["O", 1.39, 0.8, 1.0], ["O", -1.39, -0.8, -1.02], ["O", 0.0, 1.61, -1.02], ["O", 1.39, -0.8, -1.02], ["O", 0.0, 0.0, -3.2], ["In", 1.64, 2.86, -0.03], ["In", -1.64, 2.86, -0.03], ["In", -1.65, -2.85, -0.03], ["In", 1.65, -2.85, -0.03], ["In", 3.29, -0.01, -0.03], ["In", -3.29, -0.01, -0.03]]}, "notes": {"on all the methods": ["These values are for this defect alone, spread at random, with no clusters or precipitates. The higher concentrations may be far more than the crystal can dissolve.", "A charged defect comes with free carriers or with other defects that balance its charge, and their own scattering is left out, as is any heat that carriers conduct. For a shallow dopant, the free carriers can scatter more than the dopant does.", "The charge's pull on the ions is included only within the supercell. In 16 tests in r²SCAN, carrying it on to 11 Å by Coulomb's law typically raised the added resistivity by about 10% (from −4 to +21%), so it's probably a little low here, unless other charges screen that pull. The rates at the lowest frequencies typically rose by half, and at most nearly threefold, while some others fell. In 56 more tests it moved the lowest resonance by over 10% in about a tenth, and at most by a factor of two.", "In r²SCAN the defect has less symmetry in the small supercell than in the large one. So where HSE06 and PBEsol split neighbours or stiffnesses that are alike in r²SCAN, that's probably their small supercell's doing.", "Spin–orbit coupling is left out.", "In r²SCAN, the added resistivity at 1e20 per cm³ changes by under 0.1% without the finest mesh of wavevectors, by relaxation times, and by 8.9% if the second neighbours' own force constants come from the strain alone.", "The real material's atoms are disordered, which scatters phonons strongly. This ordered model conducts much better, so a defect lowers its conductivity by a larger share.", "The pure crystal's own force constants and scattering rates were calculated once beforehand, in 1,491 core-hours, which the runs below leave out.", "VASP prints its BRMIX warning once in a charged cell's first, rough run, since that starts from neutral atoms' density. That one is harmless."]}, "run_times": ["r²SCAN relaxation in VASP (63 atoms): 1,101 s on 16 vCPUs (Intel Xeon).", "r²SCAN force constants in VASP, 2 runs (63 atoms): 1,792 to 3,607 s each on 16 vCPUs (AMD EPYC, Intel Xeon).", "the change in the force constants, and the supercell's stability, 4 runs: 1 to 2 s each on 4 vCPUs (AMD EPYC, Intel Xeon).", "r²SCAN relaxation in VASP, 2 runs (175 atoms): 618 to 3,197 s each on 32 vCPUs (AMD EPYC).", "r²SCAN force constants in VASP, 3 runs (175 atoms): 2,082 to 4,791 s each on 32 vCPUs (AMD EPYC, Intel Xeon).", "the T-matrix, and the Boltzmann equation in phono3py, 3 runs: 196 to 239 s each on 16 vCPUs (AMD EPYC, Intel Xeon).", "the scattering's phase shifts, for any resonances, 3 runs: 74 to 106 s each on 16 vCPUs (AMD EPYC, Intel Xeon).", "HSE06 relaxation in VASP (63 atoms): 943 s on 16 vCPUs (AMD EPYC).", "HSE06 force constants in VASP, 5 runs (63 atoms): 1,675 to 2,535 s each on 16 vCPUs (AMD EPYC, Intel Xeon).", "PBEsol relaxation in VASP (63 atoms): 241 s on 16 vCPUs (AMD EPYC).", "PBEsol force constants in VASP (63 atoms): 1,910 s on 16 vCPUs (AMD EPYC)."]}